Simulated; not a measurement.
{"formula": "Cs3Na2I5", "space_group": "Immm", "property": "spin–orbit splittings at the band edges", "method": {"name": "r²SCAN with spin–orbit coupling", "program": "dft", "known_error": "In our tests on 11 semiconductors with no atom heavier than tellurium, r²SCAN's split-off energies were typically 5% under the measured ones (in Carrier and Wei, arXiv:cond-mat/0403409), while its gaps are usually too narrow, and its spin splittings have had only one test against measurement (Sakano et al., arXiv:1205.3005)."}, "notes": ["The bands, and so the gap, were made self-consistent with spin–orbit coupling, with no atom moved.", "The crystal has an inversion, which with time reversal keeps every level twofold, so no band's spins are split.", "The remaining notes are on the crystal's structure and ground state.", "The gap of a halide in r²SCAN+rVV10 is typically 25 to 35% too narrow, by our tests.", "With spin–orbit coupling a gap in r²SCAN+rVV10 is usually too narrow, so it needn't be nearer the real one than the gap without."], "structure": {"cell": {"a": 4.668, "b": 6.363, "c": 29.226}, "sites": [["Cs", "2a", 0, 0, 0], ["Cs", "4j", 0.5, 0, 0.3901], ["Na", "4j", 0.5, 0, 0.2139], ["I", "2c", 0.5, 0.5, 0], ["I", "4i", 0, 0, 0.2838], ["I", "4j", 0.5, 0, 0.1085]], "relaxed_in": "r²SCAN+rVV10", "starting_structure": "a calculated one, made by putting other elements into a structure from the Materials Project or the Crystallography Open Database and relaxing it with the learned potential PET-OMat"}, "values": {"r²SCAN_gap_without_the_coupling_eV": 4.4, "r²SCAN_gap_with_the_coupling_eV": 4.13, "valence_top_at": "Γ", "conduction_bottom_at": "Γ", "valence_spin_splitting_meV": 0, "valence_spin_splitting_coefficient_α_eV_Å": 0, "conduction_spin_splitting_meV": 0, "conduction_spin_splitting_coefficient_α_eV_Å": 0}, "ground_state": {"method": "r²SCAN+rVV10", "program": "dft", "energy_above_hull_meV_per_atom": 23, "magnetic_order": "none"}, "notes_on_the_results": {"notes": ["Without the coupling, neither edge is a threefold level that lies clear of the other bands, so no split-off energy is given."]}, "run_times": {"this_property": ["r²SCAN single point, 2 runs (10 atoms): 10 s (25 k-points) and 19 s (96 k-points) on 4 vCPUs (Intel Xeon).", "r²SCAN single point with band energies, 2 runs (10 atoms, 25 k-points): 11 s (bands at 4 k-points) and 26 s (bands at 49 k-points) on 4 vCPUs (Intel Xeon).", "r²SCAN+SOC single point with band energies (10 atoms, 25 k-points, with a search for the band edges over many further k-points): 27 s on 16 vCPUs (Intel Xeon).", "Together these used 12 vCPU-minutes."]}}